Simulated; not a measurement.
{"formula": "Li3PaPu3S8", "space_group": "R-3m", "property": "effective masses", "method": {"name": "r²SCAN without spin–orbit coupling or phonons, as the bare bands' conductivity masses, averaged over each edge's carriers at 300 K", "program": "The DFT code and BoltzTraP2 26.3.1"}, "notes": ["A carrier's mass is the harmonic mean over directions.", "The distance to the next band is the least at one k-point, among the states within 0.1 eV of the edge.", "A density-of-states mass is that of one band with both spins which would hold as many carriers.", "The moments are held in their order, which a real crystal may have lost at 300 K. Another order, even of nearly the same energy, can halve or double a heavy mass.", "Values are capped at 50 mₑ. A heavier mass is only rough, and the interpolation's noise can make it far too light.", "In reality an actinide's 5f bands are much changed by spin–orbit coupling and by correlation, which are left out, so the figures for any edge that is made of them are only a rough guide.", "Coordinates of k are in the reciprocal axes of the conventional cell.", "The remaining notes are on the crystal's structure and ground state.", "Few compounds of Pa have been made, so a missing competing phase is likelier than usual.", "A partly filled 5f shell has several states in r²SCAN, and a calculation can end in one that is up to 0.1 eV per atom above the lowest, with another gap and another ranking of the magnetic orders.", "The ground state's moments on protactinium and plutonium are the spins alone, without the orbital moments that spin–orbit coupling brings. The real moments on protactinium and plutonium, and their order, may be quite different, or they may vanish.", "r²SCAN puts the filled 5f levels of protactinium and plutonium too high and the empty ones too low, so the real gap may be much wider than r²SCAN's.", "The ground state's two gaps alone don't show whether spin–orbit coupling has inverted the bands.", "r²SCAN can choose the wrong magnetic order, or give one to a crystal that really has none."], "caution": "Some of these results are doubtful; see the notes after them.", "structure": {"cell": {"a": 8.108, "c": 18.306}, "sites": [["Li", "9d", 0.5, 0, 0.5], ["Pa", "3a", 0, 0, 0], ["Pu", "9e", 0.5, 0, 0], ["S", "6c", 0, 0, 0.2506], ["S", "18h", 0.1597, 0.8403, 0.0819]], "relaxed_in": "r²SCAN", "starting_structure": "a calculated one from the Alexandria database"}, "values": {"electron_mass_mₑ": 15, "electron_masses_by_direction_mₑ": {"in the ab plane": 10, "along c": "over 50"}, "electron_density_of_states_mass_mₑ": 16, "effective_density_of_conduction_states_at_300_K_per_cm3": 1.7e+21, "conduction_bottom_at": "zone-boundary point k = (0, 0.5, 1)", "distance_to_the_next_conduction_band_of_its_spin_eV": 0.0, "distance_to_the_conduction_bottom_of_the_other_spin_eV": 0.85, "hole_mass_mₑ": 16, "hole_masses_by_direction_mₑ": {"in the ab plane": 13, "along c": 41}, "hole_density_of_states_mass_mₑ": 5.3, "effective_density_of_valence_states_at_300_K_per_cm3": 3.1e+20, "valence_top_at": "Γ", "distance_to_the_next_valence_band_of_its_spin_eV": 0.58, "distance_to_the_valence_top_of_the_other_spin_eV": 2.31}, "ground_state": {"method": "r²SCAN", "program": "dft", "energy_above_hull_meV_per_atom": 33, "magnetic_order": "ferromagnetic", "kind_of_order_is_decided_in_this_method": false}, "notes_on_the_results": {"notes": ["Spin–orbit coupling, which is left out, takes much of r²SCAN's gap, so the real masses may be far from these, and even several times lighter.", "Electrons, whose edge lies at the zone-boundary point k = (0, 0.5, 1): 10.5 mₑ in the ab plane and 84 along c, with a harmonic mean of 14.8. Their density-of-states mass, that of one band with both spins which would hold as many carriers as all their valleys do, is 16.3 mₑ. At the edge's own wavevector, the next band of its spin lies 0.06 eV higher. Among the states within 0.1 eV of the edge, that vertical distance falls to zero. The other spin's edge lies about 0.85 eV higher.", "HSE06 puts the conduction bottom at Γ, so the electrons' masses may differ from these.", "The gap of these bands, 0.13 eV, is well under HSE06's, 1.18, so their edges may be other states than the real ones, or have other shapes.", "The remaining notes are on the crystal's structure and ground state.", "The magnetic order is undecided, since the lowest states are too close to rank with confidence."], "on_the_method": {"known_error": "We have no test on magnets or on bands as narrow as its electrons' and holes', whose masses depend strongly on the functional, and whose real carriers often hop as small polarons."}}, "run_times": {"this_property": ["r²SCAN single point with band energies, 6 runs (15 atoms, 128 k-points, spin-polarised): from 36 s (bands at 43 k-points) to 1.8 min (bands at 143 k-points) on 16 vCPUs, summing to 6.9 min.", "BoltzTraP2, band interpolation and Boltzmann transport (15 atoms, 9 bands, 172 irreducible k-points): 7 s on 4 vCPUs (AMD EPYC).", "Together these used 1.8 vCPU-hours."]}}